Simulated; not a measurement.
{"formula": "BiSbTe3", "space_group": "P2/m", "property": "point defect", "of": {"defect": "Cr on Bi's site"}, "method": {"name": "HSE06 supercell at one k-point, with the atoms relaxed from where r²SCAN+rVV10 left them after a search in PBEsol, and corrected for its size, with r²SCAN+rVV10's changes of energy in a larger supercell of 100 atoms", "program": "VASP 6.6.1, with our DFT code for the band gap and the permittivities, and pydefect 0.10.1 for the correction", "known_error": "Twelve levels of V to Ni in five semiconductors, none an oxide or halide, lay 0.2 eV too near the valence band on average and up to 0.75; those tests had no larger supercell and no relaxation in the hybrid. This method failed a later check on impurities in Ge, which was that check's only host with a gap under 1 eV. It missed 9 of 19 measured levels, and we allowed at most a fifth. With each missed one put at a band edge, it was off by 31% of the gap on average, and a guess of mid-gap by 24%. That leaves out 11 more, which it hadn't settled or hadn't been run for. This method failed a later check on 3d metals on a host atom's site, though it would have passed without the cases in Ge. It missed 10 of 29 measured levels, and we allowed at most a fifth. With each missed one put at a band edge, it was off by 22% of the gap on average, and a guess of mid-gap by 22%. That leaves out 16 more, which it hadn't settled or hadn't been run for. Of the 14 in hosts other than Ge it missed 1, and was off by 9%, against that guess's 22%."}, "notes": ["VASP then relaxed the perfect cell and six of the defect's structures in HSE06, on the same lattice but without dispersion forces. The perfect cell's atoms moved by up to 0.06 Å, which gained 0.09 eV, and the defect's structures were given the same moves beforehand. The valence-band top is the perfect cell's highest level, moved by r²SCAN's step from its k-point to the true top. The gap of 0.64 eV is HSE06's by our DFT code on r²SCAN's structure, plus the 0.01 eV by which relaxing widened it at the cell's k-point. These values leave out spin–orbit coupling, which narrows the ground state's gap by 0.37 eV.", "Where Cr has a partly filled d or f shell, its levels are less sure, since its starting structures and spins come from semilocal functionals, and a hybrid too can misplace such a shell.", "Only the nearest neighbours are listed, so longer bonds may be left out.", "The remaining notes are on the crystal's structure and ground state.", "The ground state's two gaps alone don't show whether spin–orbit coupling has inverted the bands.", "Without spin–orbit coupling, the gap in r²SCAN+rVV10 of a compound of Pb, Bi or Po can be far wider than the real one, as it is in PbTe and Bi₂Te₃.", "With spin–orbit coupling a gap in r²SCAN+rVV10 is usually too narrow, unless the bands are inverted, so it needn't be nearer the real one than the gap without."], "caution": "Some of these results are doubtful; see the notes after them.", "values": {"host_band_gap_eV": 0.64, "stable_charges": [0, -1], "transition_levels": [{"charges": "0/-1", "above_valence_band_eV": 0.35, "below_conduction_band_eV": 0.29}], "capture_of_a_carrier": {"charge_before": -1, "captures": "hole", "zero_phonon_line_eV": 0.35, "relaxation_energy_eV": 0.31, "mean_phonon_energy_meV": 9, "huang_rhys_factor": 33.1, "classical_barrier_to_nonradiative_capture_eV": 0.0, "emission_peak_if_radiative_eV": null, "emission_width_at_300_K_eV": null}}, "structure": {"cell": {"a": 7.521, "b": 4.338, "c": 10.715, "beta": 103.49}, "sites": [["Bi", "2m", 0.3964, 0, 0.1946], ["Sb", "2n", 0.1015, 0.5, 0.8087], ["Te", "1a", 0, 0, 0], ["Te", "1e", 0.5, 0.5, 0], ["Te", "2m", 0.207, 0, 0.6467], ["Te", "2n", 0.2762, 0.5, 0.3593]], "relaxed_in": "r²SCAN+rVV10", "starting_structure": "an ordered model of a disordered alloy, made by putting other elements into a structure from the Materials Project or the Crystallography Open Database and relaxing it with the learned potential PET-OMat"}, "ground_state": {"method": "r²SCAN+rVV10", "program": "our DFT code", "energy_above_hull_meV_per_atom": 0, "magnetic_order": "none"}, "notes_on_the_results": {"notes": ["Charges from +3 to −1 were calculated, in a supercell of 50 atoms whose images lie 11.5 Å apart. There, at one mean-value k-point, away from Γ, VASP relaxed 41 defect structures with PBEsol, and then, with r²SCAN+rVV10, the best at each charge that the defect held. A relaxation stops, often at its first step in the second functional, once it is predicted to gain under 4 meV more in the first or 8 meV in the second, and that gain is counted. One that runs out of steps may have up to 50 meV left. The size correction (after Kumagai and Oba) uses a static permittivity of 23 to 154 by axis, from our DFT code's perturbation theory with r²SCAN. That functional gives this crystal a direct gap of only 0.49 eV, so the permittivity is a rough one, from a coarse k-mesh that avoids the points of high symmetry.", "With r²SCAN+rVV10, VASP also relaxed the states that are stable or nearly so in a larger supercell, of 100 atoms whose images lie 15.1 Å apart, and corrected them likewise. That changed their energies by +0.10 eV at 0 and +0.13 eV at −1. HSE06 wasn't run in that cell, and its energies at those charges are given the same changes.", "As the Fermi level rises through the gap, the defect's charge goes from 0 to −1. (0/−1) lies 0.35 eV above the valence-band top and 0.29 eV below the conduction-band bottom. No positive state was found to be stable in the gap.", "Counting from the valence-band top, the study from r²SCAN+rVV10's energies, in HSE06's gap of 0.63 eV on r²SCAN's structure, has (0/−1) at 0.51 eV.", "At a charge of 0, with three unpaired electrons and 83% of the atoms' spin on one Cr, it has 6 Te at 2.79 to 2.85 Å, where Bi had 6 Te at 3.05 to 3.21 Å, and lies 0.3 Å off the site. At a charge of −1, with four unpaired electrons and 90% of the atoms' spin on one Cr, it has 6 Te at 2.83 to 3.13 Å, where Bi had 6 Te at 3.05 to 3.21 Å.", "In HSE06 some of the charge is in a band at a charge of +3, so that state is left out.", "The defect's own relaxation in HSE06 gained 0.04 eV at +1, 0.01 eV at 0 and 0.04 eV at −1.", "At a charge of −1 the defect can capture a hole from the valence-band top, which frees 0.35 eV. The atoms then move, by 5.3 amu^½ Å in mass-weighted distance, and give 0.31 eV to phonons, so the emission peaks at 0.04 eV. Of that relaxation, 0.04 eV is the correction for the cell's size, mostly for the ions' polarisation beyond it. The motion and its forces are only those within the cell. By the forces that set off that motion, the phonons' mean energy is 9 meV, and so the Huang–Rhys factor is 33. That makes the band 0.13 eV wide at half its height in the cold, and 0.30 eV at 300 K. The two states' parabolas cross 0.00 eV up, which is the classical barrier to capture without light. Any error in HSE06's gap passes into these energies. Stiff modes rule the phonons' mean energy, so the Huang–Rhys factor is a lower bound. This isn't the light of a transition within Cr's own d or f shells, which wasn't calculated. By these energies so much of what the capture frees goes to phonons that it would hardly give light, so its peak and width are only for information. In our one test, HSE06 put the emission of C in GaN 0.6 eV too low.", "The functionals r²SCAN+rVV10, HSE06 and DD-RSH-CAM agree that this defect can turn negative (an acceptor level), and that it is stable at a charge of 0 and −1. A level counts here however deep it is, and needn't dope the crystal. Further charges may be stable in DD-RSH-CAM. The one level that can be compared is (0/−1): r²SCAN+rVV10 and HSE06 put it 81% and 55% of the way up their gaps, and differ by 26% of the gap. Levels that aren't settled in DD-RSH-CAM are left out of this comparison, and the functionals may differ more on those. These results aren't independent: each hybrid starts from r²SCAN+rVV10's structures and spins and tries no other charge, and r²SCAN+rVV10 takes HSE06's band edges."]}, "run_times": {"this_property": ["Our DFT code, r²SCAN single point, 2 runs (10 atoms): 9 s (30 k-points) and 19 s (120 k-points) on 4 vCPUs (AMD EPYC).", "Our DFT code, r²SCAN single point with band energies (10 atoms, 72 k-points, bands at 124 k-points): 15 s on 16 vCPUs (AMD EPYC).", "Our DFT code, r²SCAN single point with band energies, 3 runs (10 atoms): from 14 s (70 k-points, bands at 4 k-points) to 20 s (72 k-points, bands at 33 k-points) on 4 vCPUs (AMD EPYC), summing to 49 s.", "Our DFT code, HSE06 single point with band energies (10 atoms, 50 k-points, bands at 7 k-points): 4.8 min on 16 vCPUs (AMD EPYC).", "Our DFT code, r²SCAN DFPT permittivity and Born charges with their ground state (10 atoms, 30 k-points): 2.0 min on 16 vCPUs (AMD EPYC).", "Our DFT code, r²SCAN DFPT Γ-point phonons with their ground state (10 atoms, 30 k-points): 6.3 min on 16 vCPUs (AMD EPYC).", "pydefect, finite-size charge corrections, 47 runs: 2 to 5 s each on 4 vCPUs (AMD EPYC), summing to 2.2 min.", "Its runs, timed or not, include those on the perfect crystal, and the semilocal search for the defect's structures."]}}